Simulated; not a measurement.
{"formula": "Ca2Au2Ga", "space_group": "Immm", "property": "electric field gradients and quadrupole couplings", "method": {"name": "r²SCAN", "program": "dft", "known_error": "These runs use's own PAW data, which differ from the ground state's."}, "notes": ["The gradients are for atoms at rest. Vzz is the tensor's principal value of largest size. A coupling is the size of eQVzz/h, for the isotope's tabulated quadrupole moment Q (Stone, IAEA, INDC(NDS)-0833, 2021).", "Spin–orbit coupling is left out, which can move the gradients at and beside Au. In our tests it moved some heavy elements' by next to nothing, and Bi's in Bi₂Se₃ by over half."], "caution": "Some of these results are doubtful; see the notes after them.", "values": {"sites": {"Ca": {"Vzz_1e21_V_per_m2": 1.34, "asymmetry": 0.82, "isotope": "43Ca", "quadrupole_coupling_size_MHz": 1.32, "highest_NQR_line_MHz": 0.263}, "Au": {"Vzz_1e21_V_per_m2": 26.4, "asymmetry": 0.28, "Vzz_axis": "along c", "isotope": "197Au", "quadrupole_coupling_size_MHz": 349, "highest_NQR_line_MHz": 177}, "Ga": {"Vzz_1e21_V_per_m2": 1.87, "asymmetry": 0.81, "isotope": "69Ga", "quadrupole_coupling_size_MHz": 7.75, "highest_NQR_line_MHz": 4.28}}}, "structure": {"cell": {"a": 4.247, "b": 6.099, "c": 8.91}, "sites": [["Ca", "4i", 0, 0, 0.2991], ["Au", "4g", 0, 0.2671, 0], ["Ga", "2b", 0, 0.5, 0.5]], "relaxed_in": "r²SCAN", "starting_structure": "a calculated one from the Alexandria database"}, "ground_state": {"method": "r²SCAN", "program": "dft", "energy_above_hull_meV_per_atom": 70, "magnetic_order": "none"}, "notes_on_the_results": {"notes": ["By Löwdin's projections in the DFT code, Au's d orbitals hold 9.66 electrons, and dxy + dx²−y² − (dxz + dyz)/2 − dz² is −0.02, with z along the axis of Vzz. These counts move charge from anions to cations, so they compare only between sites with like neighbours, and to about 0.03 electron. A positive imbalance makes Vzz more positive, but uneven p orbitals, which aren't counted, often outweigh it.", "The gradient at Au is less sure than the known error says. Those of linear gold(I) were 11 to 38% too small, and those of square-planar gold(III) up to 1.9 mm/s off, most of all where the measured one is near zero.", "At Ca and Ga, a coarser mesh of k-points may change the gradient by up to a quarter, or by 0.04 × 10²¹ V/m² where it is small.", "Where the asymmetry is near 1, Vzz's sign and axis say little."]}, "run_times": {"this_property": ["r²SCAN single point with electric field gradients (5 atoms, 3,600 k-points): 38 s on 4 vCPUs (Intel Xeon).", "r²SCAN single point with electric field gradients on a coarser k-mesh as a check (5 atoms, 1,728 k-points): 54 s on 4 vCPUs (Intel Xeon).", "r²SCAN single point (5 atoms, 768 k-points): 50 s on 4 vCPUs (Intel Xeon).", "Together these used 9.5 vCPU-minutes."]}}